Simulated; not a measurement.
{"formula": "Pd4PtAu3", "space_group": "I4/mmm", "property": "Bader charges", "method": {"name": "r²SCAN, with Bader's analysis of the density", "program": "our DFT code", "known_error": "In our tests on over 100 crystals, our DFT code's and VASP's mean charges of an element differed by 0.01 e in the median, and by about 0.3 e at most, in perchlorates, where our DFT code's match a calculation with all the electrons."}, "notes": ["A Bader charge is not an oxidation state: in a salt it's usually smaller, and in an alloy it also counts how the atoms share the space.", "Our own script averages the atoms' charges, and gives any maximum of the density on a bond between two like atoms of a non-metal or metalloid to those atoms.", "Electrons between the atoms, as in an electride, count as an atom's unless the density has a maximum there.", "The values leave out spin–orbit coupling.", "The remaining notes are on the crystal's structure and ground state.", "The magnetic orders were compared without spin–orbit coupling, which is strong on Pt, and can change which is lowest."], "caution": "The crystal's structure or ground state is in some doubt; see the notes after the results.", "values": {"mean_charges_e": {"Pd": 0.1, "Pt": -0.14, "Au": -0.08}, "mean_basin_volumes_Å3": {"Pd": 14.8, "Pt": 17.0, "Au": 17.0}}, "structure": {"cell": {"a": 4.002, "c": 15.883}, "sites": [["Pd", "8g", 0, 0.5, 0.1228], ["Pt", "2a", 0, 0, 0], ["Au", "2b", 0, 0, 0.5], ["Au", "4e", 0, 0, 0.2498]], "relaxed_in": "r²SCAN", "starting_structure": "a calculated one from the Alexandria database"}, "ground_state": {"method": "r²SCAN", "program": "our DFT code", "energy_above_hull_meV_per_atom": 34, "magnetic_order": "ferromagnetic", "kind_of_order_is_decided_in_this_method": false}, "notes_on_the_results": {"notes": ["The remaining notes are on the crystal's structure and ground state.", "The magnetic order is undecided, since the lowest states are too close to rank with confidence. DFT often gives a metal weak moments that the real one lacks, so this one's may not be real.", "Spin–orbit coupling takes the ground state's density of states at the Fermi level from 0.69 to 0.94 per eV per atom. So large a change may come from a sharp peak, and is then unreliable.", "Spin–orbit coupling takes the ground state's largest spin moment from 0.33 to 0.15 μB."]}, "run_times": {"this_property": ["Our DFT code, r²SCAN single point with Bader charges (8 atoms, 784 k-points, spin-polarised): 82 s on 4 vCPUs (AMD EPYC)."]}}